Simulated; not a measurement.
{"formula": "RbLaTa2O7", "space_group": "P4/mmm", "property": "band gap", "method": {"name": "HSE06, without phonons or spin–orbit coupling, but for the values that name the coupling", "program": "dft", "known_error": "In our tests on 25 oxides of early transition metals to which it gave 2 to 4 eV, HSE06 missed the measured gap, mostly an edge of absorption, by 0.4 eV on average, and was usually too wide."}, "notes": ["The change that spin–orbit coupling makes to the gap is from HSE06 made self-consistent with it."], "values": {"band_gap_eV": 3.86, "gap_type": "indirect", "valence_top_at": "M", "conduction_bottom_at": "Γ", "least_direct_gap_eV": 4.07, "least_direct_gap_at": "Γ", "band_gap_with_spin_orbit_eV": 3.87, "least_direct_gap_with_spin_orbit_eV": 4.01}, "measured": ["The measured optical gap is about 3.88 eV, at an unstated temperature, from a Tauc plot, on a powder, taken here to be of the form with space group P4/mmm (Pavel et al., Materials, 2024).", "A measured optical gap includes the effect of vibrations, which usually narrow it, by as much as 1 eV in the widest gaps. The exciton's binding lowers it too, and only some calculations include that. It can lie above a calculated one where the gap is indirect or forbidden, or where it is read from a Tauc plot, which depends on the kind of transition that is assumed.", "Measured: band gap 3.88 eV (powder, diffuse reflectance)."], "structure": {"cell": {"a": 3.876, "c": 11.238}, "sites": [["Rb", "1a", 0, 0, 0], ["La", "1b", 0, 0, 0.5], ["Ta", "2h", 0.5, 0.5, 0.2961], ["O", "1d", 0.5, 0.5, 0.5], ["O", "2h", 0.5, 0.5, 0.1375], ["O", "4i", 0, 0.5, 0.3345]], "relaxed_in": "r²SCAN", "starting_structure": "a calculated one from the Materials Project"}, "ground_state": {"method": "r²SCAN", "program": "dft", "energy_above_hull_meV_per_atom": 14, "band_gap_eV": 2.84, "band_gap_with_spin_orbit_eV": 2.84, "magnetic_order": "none"}, "run_times": {"this_property": ["HSE06 single point with band energies, 2 runs (11 atoms): 8 s (18 k-points, bands at 1 k-point) and 14 s (50 k-points, bands at 5 k-points) on 16 vCPUs (AMD EPYC).", "HSE06+SOC single point with band energies (11 atoms, 18 k-points, bands at 1 k-point): 78 s on 16 vCPUs (AMD EPYC).", "Together these used 27 vCPU-minutes."]}}